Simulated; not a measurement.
{"formula": "Li4GeIrO6", "space_group": "C2", "property": "effective masses", "method": {"name": "r²SCAN without spin–orbit coupling or phonons, as the bare bands' conductivity masses, averaged over each edge's carriers at 300 K", "program": "The DFT code and BoltzTraP2 26.3.1"}, "notes": ["A carrier's mass is the harmonic mean over directions.", "The distance to the next band is the least at one k-point, among the states within 0.1 eV of the edge.", "Spin–orbit coupling on its heavy atoms can change the masses markedly.", "The moments are held in their order, which a real crystal may have lost at 300 K. Another order, even of nearly the same energy, can halve or double a heavy mass.", "Values are capped at 50 mₑ. A heavier mass is only rough, and the interpolation's noise can make it far too light.", "The remaining notes are on the crystal's structure and ground state.", "The ground state's two gaps alone don't show whether spin–orbit coupling has inverted the bands.", "The magnetic orders were compared without spin–orbit coupling, which is strong on Ir, and can change which is lowest.", "r²SCAN can choose the wrong magnetic order, or give one to a crystal that really has none."], "caution": "Some of these results are doubtful; see the notes after them.", "values": {"electron_mass_mₑ": 16, "electron_masses_by_direction_mₑ": {"along b": 7.4, "along a": 18, "normal to the ab plane": "over 50"}, "electron_density_of_states_mass_mₑ": 19, "effective_density_of_conduction_states_at_300_K_per_cm3": 2.1e+21, "distance_to_the_next_conduction_band_of_its_spin_eV": 2.83, "hole_mass_mₑ": 3.5, "hole_masses_by_direction_mₑ": {"at 8° from a": 1.9, "at 8° from the normal to the ab plane": 5.9, "along b": 6.3}, "hole_density_of_states_mass_mₑ": 3.4, "effective_density_of_valence_states_at_300_K_per_cm3": 1.6e+20, "distance_to_the_next_valence_band_of_its_spin_eV": 0.23}, "structure": {"cell": {"a": 5.124, "b": 8.726, "c": 5.053, "beta": 110.35}, "sites": [["Li", "2a", 0, 0, 0], ["Li", "2a", 0, 0.3208, 0], ["Li", "2a", 0, 0.6697, 0], ["Li", "2b", 0, 0.168, 0.5], ["Ge", "2b", 0, 0.4962, 0.5], ["Ir", "2b", 0, 0.8342, 0.5], ["O", "4c", 0.2241, 0.657, 0.7272], ["O", "4c", 0.2348, 0.4892, 0.2756], ["O", "4c", 0.2397, 0.3451, 0.7297]], "relaxed_in": "r²SCAN", "starting_structure": "a calculated one from the Open Quantum Materials Database"}, "ground_state": {"method": "r²SCAN", "program": "dft", "energy_above_hull_meV_per_atom": 17, "magnetic_order": "antiferromagnetic"}, "notes_on_the_results": {"notes": ["Electrons: 7.38 mₑ along b, 18.0 along a and 430 normal to the ab plane, with a harmonic mean of 15.5. Their density-of-states mass, with all bands and valleys, is 18.9 mₑ. At the edge's own wavevector, the next band of its spin lies 2.95 eV higher. Among the states within 0.1 eV of the edge, that vertical distance falls to about 2.83 eV.", "The gap of these bands, 0.31 eV, is well under HSE06's, 1.60, but HSE06 can overstate the gaps of such compounds, so either may be the nearer.", "The real crystal may be a metal, without these band edges.", "The magnetic cell is twice as large as the crystal's primitive cell. That folds the bands, so the next band can be the same one, brought from another wavevector.", "The remaining notes are on the crystal's structure and ground state.", "Without a U, the gap in r²SCAN of a compound with moments on an open d shell can be several times too narrow."], "on_the_method": {"known_error": "We have no test on magnets or on bands as narrow as its electrons' and holes', whose masses depend strongly on the functional, and whose real carriers often hop as small polarons."}}, "run_times": {"this_property": ["r²SCAN single point with band energies, 5 runs (24 atoms, 432 k-points, spin-polarised): from 26 s (bands at 78 k-points) to 3.4 min (bands at 320 k-points) on 16 vCPUs, summing to 9.3 min.", "BoltzTraP2, band interpolation and Boltzmann transport (24 atoms, 8 bands, 324 irreducible k-points): 5 s on 4 vCPUs (AMD EPYC).", "Together these used 2.5 vCPU-hours."]}}